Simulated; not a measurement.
{"step": "MoOCl4* → MoOCl3* + Cl*", "covered_by": "Al*, 6 in the cell, or 5.4 a nm²", "face": "Mo(321)", "about": "Part of a network of reactions for the thermal atomic layer deposition of Mo on itself. The slab was cut from the crystal at rev-vdW-DF2's lattice (a = 3.149 Å), and is 8.2 Å thick, with its lowest 45% of atoms held. It has narrow (110) terraces, between close-packed steps. In rev-vdW-DF2's tests of this slab with Cl, CO and an adatom, a finer k-mesh than the energies' moved an energy of adsorption by up to 0.02 eV (0.9%), a wider cell (where the site was the same) by 0.010 eV (0.5%), and more held layers by 0.007 eV (0.4%), where the percentages are of those energies' mean size.", "method": "Plane-wave PAW DFT in our DFT code. rev-vdW-DF2 made the structures and vibrations, from starts that learned potentials proposed, and r²SCAN+rVV10, optB88-vdW and RPBE are single points on those structures. optB88-vdW is close kin to rev-vdW-DF2, so their agreement shows little. RPBE has no dispersion, so it binds large fragments too weakly, to the slab and to each other. A star marks what is adsorbed. Energies are electronic, with no zero-point energy unless they say so. PET-MAD ran with D3 dispersion. The slab is Mo66, with its lowest 30 atoms held, in a cell of 1.11 nm² by 25 Å, with a dipole correction. Its k-mesh is 2×2 shifted for structures and 3×3 for energies, which are extrapolated from a Gaussian smearing of 0.2 eV. Each energy had a search for lower electronic states. rev-vdW-DF2's also tested for a magnet, and the other methods have spin only where it found one. In a bond or a structure the slab's atoms are marked (s) and the layer's (l), and z is from the slab's highest atom under the layer alone. Atoms count as bonded within 1.22 times the sum of their covalent radii plus 0.1 Å, and hollows of different stacking aren't told apart. Wavenumbers are with the slab held still, so by the reduced mass the stretch of a bond to one of its atoms is too low, by up to about half where that atom is much the lighter. The layer is held still too, so the stretch of a heavy atom's bond to one of its light atoms can be several times too low. The layer serves as the surface. Its atoms stay near their places in the lowest arrangement found in which all touch the slab, and none of the slab's moves by over about 1.8 Å. Each energy is taken against that layer alone. Whatever the equation names is added to the whole layer. Whether such a layer would form, or last at a process's temperature, isn't tested here. Each reactant and product is at its lowest found, in a cell of its own with the whole layer.", "the_layer_alone_in_rev-vdW-DF2": {"copies_by_their_bonds": {"Al to 6 Mo": 6}, "contacts_of_bonding_length_between_copies": {"Al–Al": 6}}, "search": "The learned potential PET-MAD began 18 scans and 40 guesses with the bonds half made, and refined the lowest. DFT tried 2 of its lowest paths, and a lower one may exist. Moves between sites are taken to be faster than the step.", "known_errors": ["Against 15 barriers of small molecules on Ru, Rh, Ir and NiAl, derived from measurements (three are those of functionals that match molecular beams, one of them RPBE), the mean absolute error was 0.41 eV (46% of the mean size) in rev-vdW-DF2, 0.50 (55%) in r²SCAN+rVV10, 0.35 (39%) in optB88-vdW and 0.16 (18%) in RPBE. On average rev-vdW-DF2 put the 7 from the gas 0.56 eV (77%) too low, the 5 splittings on the surface 0.29 eV (31%) too low and the 3 recombinations 0.28 eV (22%) too high. In rev-vdW-DF2, 29 differences between them of over 0.2 eV (0.87 on average) were 58% off, and 86% had the right sign. So rev-vdW-DF2 missed our pass mark (0.2 eV and 25%, with differences under 50% off and 85% right in sign). RPBE met it. Trends between faces are barely tested. No measured case had a halogen, a precursor or a large ligand, or was on Mo or a silicide.", "In all 26 whole reactions that were checked against tabulated enthalpies (of metal halides, carbonyls and RuO₄), all four methods put the way from the gaseous precursor to the film too far uphill, by a mean 1.6 to 1.9 eV a molecule (47% to 57% of the mean size). Their spread doesn't show this error, and how it's shared among the steps is unknown.", "That check is of clean faces. Among spectators only two values were checked, water's binding among O on Ru and CO's barrier to burning among O on Rh (with 0.44 of a layer, against the measured 0.5), and the mean absolute error was 0.18 eV (20% of the mean size) in rev-vdW-DF2, 0.33 (37%) in r²SCAN+rVV10, 0.18 (21%) in optB88-vdW and 0.27 (30%) in RPBE. These are too few for a pass.", "A lower arrangement may exist. A fragment that is no step's reactant has seldom had such a start.", "Of 161 random states and tops on covered faces, a search twice as long from another seed found one lower by over 0.1 eV for 29 (18%), by 1.12 eV at most, and only a higher one for 25. It found one for 1 of the 2 that had none.", "In 14 random cases with no spin in the narrower cells, VASP's r²SCAN+rVV10 gave the saddles' heights over their two ends within 0.008 eV of this program's on average (1.0% of their mean size), and 0.04 eV at worst."], "outcome": "The top is a saddle that was converged on DFT's forces, with a negative curvature along its mode. DFT relaxations from its two sides gave the structures before and after it. Those could stop at 0.05 eV/Å, so either may be a shelf and no true minimum.", "top_above_the_reactants_eV": {"covered": {"rev-vdW-DF2": 0.01, "r²SCAN+rVV10": 0.01, "optB88-vdW": 0.0, "RPBE": -0.04, "range": "0.05 eV, of values near zero (0.01 eV without RPBE)"}, "clean": {"rev-vdW-DF2": 0.08, "r²SCAN+rVV10": 0.06, "optB88-vdW": 0.08, "RPBE": 0.05}}, "top_above_the_free_molecule_eV": {"covered": {"rev-vdW-DF2": -5.18, "r²SCAN+rVV10": -5.61, "optB88-vdW": -5.19, "RPBE": -2.9, "range": "2.71 eV, 57% of their mean size (0.43 eV without RPBE)", "signs": "agree"}, "clean": {"rev-vdW-DF2": -6.79, "r²SCAN+rVV10": -7.53, "optB88-vdW": -6.72, "RPBE": -4.6}}, "rise_of_the_top_from_the_clean_face_eV": {"rev-vdW-DF2": 1.61, "r²SCAN+rVV10": 1.92, "optB88-vdW": 1.53, "RPBE": 1.7, "range": "0.39 eV, 23% of their mean size (0.39 eV without RPBE)", "signs": "agree"}, "rates": {"about": "By transition-state theory, at kT/h over the highest in free energy of the top and the two sides, with no tunnelling, diffusion or count of equivalent paths. Where two fragments meet, a constant is per site, and is to be multiplied by both coverages. The adsorbate's atoms vibrate harmonically on a rigid slab, with imaginary modes and those under 50 cm⁻¹ raised to that, which understates the entropy of what is loosely bound. They leave out the layer's own vibrations and the entropy of its arrangements. The products apart have no energy here, so no rise to them is counted.", "°C": [200, 300, 400], "forward": {"rev-vdW-DF2_zero_point_change_to_the_top_eV": -0.01, "rev-vdW-DF2_prefactor_over_the_top_at_300_°C_per_s": "2.6e+12", "log10_rate_constant_per_s": {"rev-vdW-DF2": [12.3, 12.4, 12.4], "r²SCAN+rVV10": [12.4, 12.4, 12.4], "optB88-vdW": [12.4, 12.5, 12.5], "RPBE": [12.9, 12.9, 12.8], "range": [0.6, 0.5, 0.4], "range_without_RPBE": [0.1, 0.1, 0.1]}}, "from_the_gas": {"about": "Of an ideal gas that is trapped at every collision, and then either leaves or takes this step, on 15 sites a nm².", "collisions_per_site_and_s_at_10_Pa": [5100.0, 4600.0, 4300.0], "log10_chance_per_collision": {"rev-vdW-DF2": [0.0, 0.0, 0.0], "r²SCAN+rVV10": [0.0, 0.0, 0.0], "optB88-vdW": [0.0, 0.0, 0.0], "RPBE": [0.0, 0.0, 0.0], "range": [0.0, 0.0, 0.0], "range_without_RPBE": [0.0, 0.0, 0.0]}}}, "in_rev-vdW-DF2": {"apart": {"MoOCl4*": "Mo to 3 Mo; Cl to 1 Al; Cl to 3 Mo (×2); O to 2 Al and 1 Mo"}, "along_the_path": {"before": {"eV_against_the_top_on_the_structures_mesh": -0.01, "parting_Mo1–Cl2_Å": 2.72, "bonded": "Mo to 3 Mo; Cl to 1 Al; Cl to 3 Mo (×2); O to 2 Al and 1 Mo"}, "top": {"eV_against_the_top_on_the_structures_mesh": 0.0, "parting_Mo1–Cl2_Å": 3.02, "bonded": "Mo to 3 Mo; Cl to 1 Al; Cl to 3 Mo (×2); O to 2 Al and 1 Mo"}, "after": {"eV_against_the_top_on_the_structures_mesh": -0.68, "parting_Mo1–Cl2_Å": 4.54, "bonded": "Mo to 3 Mo; Cl to 2 Al; Cl to 3 Mo (×2); O to 2 Al and 1 Mo"}}, "at_the_top": {"bonds_to_the_slab_Å": {"Mo1–Mo(s)": [2.53, 2.63, 2.9], "Cl2–Al(l)": [2.25], "Cl4–Mo(s)": [2.53, 2.81, 2.94], "Cl5–Mo(s)": [2.55, 2.56, 2.77], "O6–Al(l)": [1.88, 1.93], "O6–Mo(s)": [2.33]}, "own_bonds_Å": {"Mo1–Cl3": 2.35, "Mo1–Cl4": 2.49, "Mo1–Cl5": 2.65, "Mo1–O6": 2.08}, "bader_charge_e": -2.92, "bader_charges_e": {"Mo1": 1.09, "Cl2": -0.77, "Cl3": -0.55, "Cl4": -0.59, "Cl5": -0.59, "O6": -1.52}, "work_function_eV": {"the_layer_alone": 4.58, "with_it": 5.26}, "wavenumbers_cm-1": "64i 50 55 87 90 116 126 137 154 169 181 229 248 258 293 340 373 497", "structure_Å": "Mo1 0.00 0.00 1.88; Cl2 2.49 1.43 2.81; Cl3 -0.28 0.13 4.21; Cl4 1.71 -1.81 1.90; Cl5 -1.97 1.77 1.77; O6 -1.52 -1.36 1.47; Mo(s) -1.05 -0.75 -0.73; Mo(s) -0.06 1.79 0.09; Mo(s) 1.88 -0.09 0.04; Al(l) 2.79 2.57 0.90; Mo(s) 0.98 -2.61 -0.70; Mo(s) 3.99 -2.00 0.05; Mo(s) -3.02 1.18 -0.72; Mo(s) -2.04 3.68 0.05; Al(l) -3.33 -1.35 0.95; Al(l) -1.27 -3.19 0.91"}}, "notes": ["Where a top lies below the reactants or the products, the barrier is only the rise to the higher of those."], "doubts": ["Some of these results are doubtful; see the notes after them."], "notes_on_the_results": {"doubts": ["In rev-vdW-DF2 2 of 4 starts of MoOCl4* didn't stay as they were. The lowest of those became MoOCl3* + Cl*, 0.05 eV below the given state, which may be short-lived.", "On PET-MAD 69 of 112 starts of MoOCl4* broke up, so it may split as it lands. Its state is only the lowest that stayed whole.", "On PET-MAD 50 of 64 starts of MoOCl4* on the clean face broke up, so it may split as it lands. Its state is only the lowest that stayed whole."]}, "run_times": ["a search for a fragment's layers with the learned potential PET-MAD (90 atoms): 1,869 s on 16 vCPUs (AMD EPYC).", "anneals by molecular dynamics, and relaxations with a learned potential, and not DFT (72 atoms): 137 s on one shared H100.", "relaxations with a learned potential, and not DFT (72 atoms): 1 s on one shared H100.", "rev-vdW-DF2 relaxation of a slab in our DFT code, 2 runs (72 atoms): 75 to 82 s each on 16 vCPUs (AMD EPYC).", "rev-vdW-DF2 single point on a slab in our DFT code, with a search for lower electronic states, 3 runs (72 to 78 atoms): 49 to 839 s each on 16 vCPUs (AMD EPYC, Intel Xeon).", "a search for a fragment's poses with the learned potential PET-MAD (78 atoms): 974 s on 16 vCPUs (AMD EPYC).", "a search for a step's saddles with the learned potential PET-MAD (78 atoms): 1,079 s on 16 vCPUs (Intel Xeon).", "rev-vdW-DF2 search for a saddle and its ends in our DFT code, with the learned potential PET-MAD choosing the steps (78 atoms): 2,074 s on 16 vCPUs (Intel Xeon).", "r²SCAN+rVV10 single point on a slab in our DFT code, with a search for lower electronic states, 2 runs (72 to 78 atoms): 114 to 158 s each on 16 vCPUs (AMD EPYC).", "optB88-vdW single point on a slab in our DFT code, with a search for lower electronic states, 2 runs (72 to 78 atoms): 66 to 202 s each on 16 vCPUs (AMD EPYC, Intel Xeon).", "RPBE single point on a slab in our DFT code, with a search for lower electronic states, 2 runs (72 to 78 atoms): 45 to 54 s each on 16 vCPUs (AMD EPYC).", "rev-vdW-DF2 force constants of an adsorbate by finite differences in our DFT code (78 atoms): 694 s on 16 vCPUs (AMD EPYC)."]}